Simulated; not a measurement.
{"formula": "CaMgSnF6", "space_group": "P312", "property": "dielectric response", "method": {"name": "r²SCAN perturbation theory, at 0 K", "program": "dft", "known_error": "In our tests against measurements, in r²SCAN, electronic permittivities of main-group and closed-shell compounds were typically 4% too high (65 crystals)."}, "notes": ["The indices and the reflectance, at normal incidence, hold well below the gap and above the vibrations, and the polarisability is by Clausius and Mossotti's relation. A single permittivity is a mean over directions, and the single index and the reflectance follow from the mean electronic permittivity. The principal indices are listed lowest first, and the birefringence is their spread.", "Tensors have x along a and y in the plane of a and b, and a Born tensor is that of the atom at its site's listed position, with a row for each direction of the field.", "The listed frequencies are harmonic, at Γ and transverse, with each degenerate set given once, and a negative one is imaginary. Stability away from Γ wasn't calculated.", "The values leave out spin–orbit coupling.", "The remaining notes are on the crystal's structure and ground state.", "The gap of a halide in r²SCAN is typically 25 to 35% too narrow, by our tests."], "values": {"static_permittivity": null, "electronic_permittivity": 2.49, "ionic_permittivity": null, "refractive_index": 1.58, "principal_refractive_indices": [1.574, 1.582, 1.582], "birefringence": 0.007, "reflectance_below_the_gap": 0.05, "electronic_polarisability_Å3_per_formula_unit": 10.7, "static_permittivity_tensor": null, "electronic_permittivity_tensor": [[2.5, 0, 0], [0, 2.5, 0], [0, 0, 2.48]], "born_charges_e": [{"site": "Ca", "mean": 2.44, "tensor": [[2.52, 0, 0], [0, 2.52, 0], [0, 0, 2.27]]}, {"site": "Mg", "mean": 2.19, "tensor": [[2.21, 0, 0], [0, 2.21, 0], [0, 0, 2.15]]}, {"site": "Sn", "mean": 3.08}, {"site": "F", "mean": -1.28, "tensor": [[-1.62, -0.02, 0.72], [0.01, -0.98, -0.02], [0.71, -0.02, -1.25]]}], "infrared_active_frequencies_cm-1": [-46, 91, 111, 128, 148, 191, 204, 286, 306, 332, 358, 359, 410], "permittivity_that_each_adds": null, "other_optical_frequencies_cm-1": [221, 366, 414], "highest_polar_longitudinal_frequency_cm-1": 516}, "structure": {"cell": {"a": 5.619, "c": 4.939}, "sites": [["Ca", "1a", 0, 0, 0], ["Mg", "1c", "1/3", "2/3", 0], ["Sn", "1f", "2/3", "1/3", 0.5], ["F", "6l", 0.0376, 0.3654, 0.2215]], "relaxed_in": "r²SCAN", "starting_structure": "a calculated one from the Alexandria database"}, "ground_state": {"method": "r²SCAN", "program": "dft", "energy_above_hull_meV_per_atom": 123, "magnetic_order": "none"}, "notes_on_the_results": {"notes": ["The static permittivity is too unsure to count as a result. A vibration at Γ is imaginary, at 46i cm⁻¹, so in r²SCAN the crystal would distort, unless zero-point motion or heat holds it. The ions' response holds only at a minimum. Moving the atoms along the vibration at 46i cm⁻¹ would lower the space group to P3. From the electrons and the real vibrations alone, the static permittivity would be 21.1 in the plane of a and b and 15.0 along c, with a mean of 19.1.", "The lowest optical vibration's kinetic energy is 83% F, and the highest one's 100% F."]}, "run_times": {"this_property": ["r²SCAN DFPT Γ-point phonons, permittivity and Born charges with their ground state (9 atoms, 80 k-points, 96-point k-mesh for the field's response in a reduced basis): 74 s on 16 vCPUs (AMD EPYC)."]}}